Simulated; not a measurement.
{"formula": "BaZr2F10", "space_group": "C2/c", "property": "point defect", "of": {"defect": "F vacancy", "site": ["F", "8f", 0.1487, 0.2068, 0.0701]}, "method": {"name": "HSE06 supercell at one k-point, with the atoms held where r²SCAN left them after a search in PBEsol, and corrected for its size", "program": "VASP 6.6.1, with our DFT code for the band gap and the permittivities, and pydefect 0.10.1 for the correction", "known_error": "Seven anion vacancies' levels were 0.5 eV from measured ones on average."}, "notes": ["Only the nearest neighbours are listed, so longer bonds may be left out.", "The remaining notes are on the crystal's structure and ground state.", "The gap of a halide in r²SCAN is typically 25 to 35% too narrow, by our tests."], "caution": "Some of these results are doubtful; see the notes after them.", "structure": {"cell": {"a": 6.074, "b": 15.644, "c": 8.779, "beta": 106.65}, "sites": [["Ba", "4e", 0, 0.0699, 0.25], ["Zr", "8f", 0.1874, 0.3447, 0.0972], ["F", "4e", 0, 0.2988, 0.25], ["F", "4e", 0, 0.7987, 0.25], ["F", "8f", 0.1121, 0.3602, 0.5636], ["F", "8f", 0.1487, 0.2068, 0.0701], ["F", "8f", 0.194, 0.0552, 1.0001], ["F", "8f", 0.2412, 0.4328, 0.2663]], "relaxed_in": "r²SCAN", "starting_structure": "a measured one from the Crystallography Open Database"}, "values": {"host_band_gap_eV": 8.29, "stable_charges": [1, 0, -1], "transition_levels": [{"charges": "+1/0", "above_valence_band_eV": 7.46, "below_conduction_band_eV": 0.83}, {"charges": "0/-1", "above_valence_band_eV": 7.76, "below_conduction_band_eV": 0.54}]}, "ground_state": {"method": "r²SCAN", "program": "our DFT code", "energy_above_hull_meV_per_atom": 14, "magnetic_order": "none"}, "notes_on_the_results": {"notes": ["Charges from +1 to −1 were calculated, in a supercell of 78 atoms whose images lie 11.5 Å apart. There, at one mean-value k-point, away from Γ, VASP relaxed nine defect structures with PBEsol, and then, with r²SCAN, the best at each charge that the defect held. A relaxation stops, often at its first step in the second functional, once it is predicted to gain under 4 meV more in the first or 8 meV in the second, and that gain is counted. One that runs out of steps may have up to 50 meV left. The size correction (after Kumagai and Oba) uses a static permittivity of 7.5 to 8.8 by axis. Of three sites it is on the one that is lowest at a charge of +1, by 0.12 and 0.28 eV in PBEsol. Its other charges were started only there, and on another site its levels may differ. Of the six sites that F has, only three were calculated.", "VASP then ran HSE06 on three of the defect's structures and on the perfect cell, with the atoms held. Those are the states that were stable in r²SCAN or might become so, and the hybrid hasn't tested any other charge. The valence-band top is the perfect cell's highest level, moved by r²SCAN's step from its k-point to the true top, and the gap of 8.3 eV is HSE06's by our DFT code.", "As the Fermi level rises through the gap, the defect's charge goes from +1 to 0, then −1. (+1/0) lies 7.46 eV above the valence-band top and 0.83 eV below the conduction-band bottom. (0/−1) lies 7.76 eV above the valence-band top and 0.54 eV below the conduction-band bottom.", "Counting from the valence-band top, the study from r²SCAN's energies, in the same gap, has (+1/0) at 7.29 eV; (0/−1) at 7.68 eV.", "At a charge of +1, one F atom nearby moves 1.1 Å, to lie between two empty sites, and then has 1 Zr at 2.00 Å and 1 Ba at 2.66 Å, while 4 other F atoms move 0.6 to 1.1 Å. At a charge of 0, with one unpaired electron and 88% of the atoms' spin on two Zr, one F atom nearby moves 1.0 Å, to lie between two empty sites, and then has 1 Zr at 2.00 Å and 1 Ba at 2.54 Å, while one other F atom moves 0.6 Å towards the site. At a charge of −1, its 2 nearest Zr (at first 2.16 Å away) move about 0.15 Å inwards, and its 3 nearest F (at first 2.39 to 2.49 Å away) move by up to 0.2 Å outwards and 0.3 Å inwards.", "In the study in r²SCAN, the last electron at a charge of −1 is bound hardly more deeply, if at all, than one that traps itself in the perfect crystal, which gains 1.10 eV with its self-interaction avoided. So it may belong or pass to the host, and that charge may not be stable. HSE06 often makes so wide a gap too narrow, by a few tenths of an eV or, in the widest, by over 2 eV, so levels may lie further from one edge or both than is given, and one just inside the true gap may be missed."]}, "run_times": {"this_property": ["Our DFT code, r²SCAN single point (26 atoms, 24 k-points): 19 s on 4 vCPUs (AMD EPYC).", "Our DFT code, HSE06 single point with band energies (26 atoms, 12 k-points, bands at 2 k-points): 95 s on 16 vCPUs (AMD EPYC).", "Our DFT code, r²SCAN single point with band energies (26 atoms, 60 k-points, bands at 4 k-points): 10 s on 16 vCPUs (AMD EPYC).", "Our DFT code, r²SCAN DFPT Γ-point phonons, permittivity and Born charges with their ground state (26 atoms, 24 k-points, further k-points of its own for the field's response): 78 s on 16 vCPUs (AMD EPYC).", "pydefect, finite-size charge corrections, 10 runs: 2 to 3 s each on 4 vCPUs (AMD EPYC), summing to 22 s.", "Its runs, timed or not, include those on the perfect crystal, and the semilocal search for the defect's structures."]}}